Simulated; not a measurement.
{"formula": "Cu2GeTe3", "space_group": "Imm2", "property": "dilute substitutional solute", "of": {"solute": "P"}, "method": {"name": "r²SCAN+rVV10 supercell, relaxed in a fixed cell and corrected for its strain", "program": "dft", "known_error": "In pure non-magnetic metals, plain r²SCAN missed 22 measured heats of solution by 0.13 eV on average and up to 0.5, 32 changes of volume by 0.6 Å³ and up to 3.8, with transition metals' the worst, and 18 bindings with a vacancy by 0.07 eV and up to 0.2, and all three heats at saturation were 0.3 to 0.7 eV too high; no compound was checked."}, "notes": ["One atom of P took the place of one of Te or Ge or Cu in a supercell of 48 atoms that repeats every 10.4 Å, and the atoms were relaxed in the fixed cell. Each of four unlike sites was calculated.", "An element's sites are numbered in the order in which the structure lists them.", "The values leave out spin–orbit coupling.", "The remaining notes are on the crystal's structure and ground state.", "r²SCAN+rVV10 puts Cu's and Ag's filled d levels too high, so such a compound's gap is typically 0.6 to 1.1 eV too narrow, and can close."], "structure": {"cell": {"a": 4.272, "b": 12.591, "c": 5.883}, "sites": [["Cu", "4d", 0, 0.3326, 0], ["Ge", "2a", 0, 0, 0.0245], ["Te", "2b", 0, 0.5, 0.2434], ["Te", "4d", 0, 0.1729, 0.2673]], "relaxed_in": "r²SCAN+rVV10", "starting_structure": "a calculated one from the Materials Project"}, "values": {"replaces": "Te", "site": ["Te", "2b", 0, 0.5, 0.2434], "heat_of_solution_from_its_element_eV": -0.15, "chemical_potential_of_the_replaced_atom_for_that_heat_from_its_element_eV": -0.14, "heat_of_solution_at_saturation_eV": 0.09, "change_of_volume_Å3_per_solute_atom": -21.6}, "ground_state": {"method": "r²SCAN+rVV10", "program": "dft", "energy_above_hull_meV_per_atom": 15, "magnetic_order": "none"}, "notes_on_the_results": {"notes": ["Its heat of solution on Te1 is −0.15 eV, counted from black P (space group Cmce; measured enthalpies usually start from red P or else from white P, which lies higher), so dissolving it gives off heat. That is for the growth of the host that favours the solute most, with a chemical potential, counted from the element at 0 K, of −0.14 eV for Te, in equilibrium with elemental Ge and solid GeTe from Alexandria. The heat would be 0.16 eV on Te2, 0.86 eV on Ge and 1.92 eV on Cu, in the growth that favours each. So those differences needn't be site preferences. The P prefers the site of Te1 to that of Ge by 1.14 eV where the host is grown poorest in Te, and the site of Te1 to that of Ge by 0.86 eV where it is poorest in Ge or Cu. At saturation the heat on Te1 is 0.09 eV, with chemical potentials, counted from the elements at 0 K, of −0.14 eV for P and −0.05 eV for Te, in equilibrium with solid GeTe from Alexandria, solid Cu₃GeTe₄ (structure by analogy) and solid CuGe₂P₃ from Alexandria. That heat depends on how stable solid GeTe, solid Cu₃GeTe₄ and solid CuGe₂P₃ really are, for which only a predicted structure was used. The higher the heat at saturation, the less dissolves.", "With the P on Te1, relaxing moves the nearest atoms: 2 Cu by 0.32 Å inwards; 2 Ge by 0.29 Å inwards. The P ends 0.03 Å off the site, and as nearest neighbours has 2 Cu at 2.24 Å and 2 Ge at 2.40 Å. By the cell's stress and the host's bulk modulus, each atom of P would shrink the crystal by 21.6 Å³, or 82% of a mean atom's volume. For the fixed cell's strain, 0.04 eV has been taken off its energy there. For a large misfit, larger cells changed the heats by up to 0.2 eV in our three tests, and may change them by more. This state has no moments, and no run started with one on the solute.", "On Te2 the P would change the volume by −20.3 Å³, and has 3 Cu at 2.24 Å and 1 Ge at 2.30 Å. On Ge it would change the volume by −2.8 Å³, and has 4 Te at 2.56 to 2.74 Å. On Cu it would change the volume by +4.0 Å³, ends 1.85 Å off the site, and has 3 Te at 2.54 to 3.00 Å, 1 Cu at 2.85 Å and 2 Ge at 3.05 Å.", "No site between the atoms was calculated. Each cell was relaxed again after the P had been pushed 0.3 Å off its place, so that no symmetry could hold it. That gained no more than 0.02 eV. A lower form may still have been missed. Zero-point motion and the entropy of vibrations are left out."]}, "run_times": {"this_property": ["Choice of a supercell: 3 s on 16 vCPUs (AMD EPYC).", "r²SCAN+rVV10 single point (6 atoms, 1,024 k-points): 24 s on 4 vCPUs (Intel Xeon 6975P-C).", "r²SCAN+rVV10 single point, 10 runs: from 11 s (6 atoms, 1,024 k-points) to 2.7 min (48 atoms, 128 k-points) on 16 vCPUs, summing to 14 min.", "r²SCAN+rVV10 relaxation in a fixed cell, 12 runs (48 atoms, 16 k-points): from 39 s (4 steps) to 2.6 min (18 steps) on 16 vCPUs, summing to 15 min.", "Together these used 7.6 vCPU-hours.", "Its runs, timed or not, include those on the perfect crystal, but not any shared ones behind its elements' energies and its competing phases."]}}